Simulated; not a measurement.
{"formula": "MgZn3Sb3", "space_group": "R-3", "property": "relaxed structure and formation energy", "method": {"name": "r²SCAN", "program": "dft", "known_error": "On compounds other than oxides and halides in our tests, it missed measured formation enthalpies by 0.06 eV per atom and volumes by 1.6% on average. Its competing phases and elements may have used any of our builds. Put on one zero, their energies agreed within 0.13 meV per atom in nine of ten, but about one magnetic run in fifty ended in another state."}, "notes": ["A learned potential took the relaxation's first steps, and DFT finished it. No distortion of lower symmetry was looked for, except any that an order of spins or orbitals brings, so the crystal may be unstable against one.", "The values with spin–orbit coupling rest on a further run, with no atom moved. All the others leave it out.", "The hull is built from a list of measured and predicted phases of these elements, in the same method. Most of those were relaxed by a learned potential and then loosely by DFT, which in a few left the potential's cell as it was.", "The states at the Fermi level are averaged over about 0.1 eV.", "The formation energy is relative to hcp Mg, hcp Zn and rhombohedral Sb.", "Our list of phases has no other structure of this formula, so none was compared."], "structure": {"cell": {"a": 7.349, "c": 21.882}, "sites": [["Mg", "6c", 0, 0, 0.1639], ["Zn", "18f", 0.0015, 0.3283, 0.9638], ["Sb", "18f", 0.001, 0.3396, 0.0879]], "relaxed_in": "r²SCAN", "before_relaxation": {"source": "a calculated one from the Alexandria database", "space_group": "R-3", "cell": {"a": 7.422, "c": 21.926}, "sites": [["Mg", "6c", 0, 0, 0.1633], ["Zn", "18f", 0.0047, 0.3273, 0.9634], ["Sb", "18f", 0.0042, 0.3441, 0.0894]]}}, "values": {"formation_energy_eV_per_atom": -0.127, "energy_above_hull_meV_per_atom": 46, "cohesive_energy_eV_per_atom": 2.09, "band_gap_eV": 0.0, "states_at_fermi_level_per_eV_per_atom": 0.29, "unenhanced_sommerfeld_coefficient_mJ_per_K2_per_mol_of_atoms": 0.68, "density_g_per_cm3": 5.7, "volume_Å3_per_atom": 24.37, "magnetic_order": "none", "formation_energy_with_spin_orbit_eV_per_atom": -0.13, "band_gap_with_spin_orbit_eV": 0.0, "states_at_fermi_level_with_spin_orbit_per_eV_per_atom": 0.28, "dimensions_of_bonding": 3, "is_polar": false, "nearest_neighbours_Å": {"Zn–Sb": 2.7, "Mg–Sb": 3.0}, "neighbours": {"Mg": "6 Sb (3 at 3.00 and 3 at 3.02 Å) [octahedron]", "Zn": "4 Sb (3 at 2.70 and 1 at 2.72 Å) and 3 Zn (2 at 2.88 and 1 at 2.99 Å)", "Sb": "4 Zn (3 at 2.70 and 1 at 2.72 Å) and 2 Mg at 3.00 and 3.02 Å"}, "shortest_distances_of_other_pairs_Å": {"Mg–Zn": 3.69}, "lowest_mixture_of_other_formulas": [{"formula": "ZnSb", "space_group": "Pnnm", "share_of_atoms": 0.667, "formation_energy_eV_per_atom": -0.075, "structure_is_from": "OQMD"}, {"formula": "Mg3Sb2", "space_group": "Ia-3", "share_of_atoms": 0.238, "formation_energy_eV_per_atom": -0.517, "structure_is_from": "the Materials Project"}, {"formula": "Zn", "share_of_atoms": 0.095}], "energy_above_that_mixture_meV_per_atom": 46}, "notes_on_the_results": {"notes": ["The ZnSb in the mixture lies 3 meV per atom below a measured form, which is in space group Pbca (COD 9008882).", "The Mg₃Sb₂ in the mixture lies 21 meV per atom below its usual form, which is in space group P-3m1 (COD 1539534).", "The relaxed crystal is itself among the listed phases, one from Alexandria.", "No lower state came from starting with parallel spins.", "Its electrons could fill whole bands, but these overlap the next by at least 1.43 eV."]}, "run_times": {"relaxation_and_ground_state": ["The learned potential PET-MAD, first guess at the structure, which DFT may not use (14 atoms): 18 s on 4 vCPUs (AMD EPYC).", "r²SCAN single point, 2 runs (14 atoms): 14 s (3×3×3 k-mesh, spin-polarised) and 15 s (100 k-points, light settings) on 4 vCPUs (AMD EPYC).", "r²SCAN single point, 3 runs (14 atoms): from 9 s (100 k-points, spin-polarised, light settings) to 11 s (320 k-points) on 16 vCPUs (AMD EPYC), summing to 29 s.", "r²SCAN relaxation (14 atoms, 100 k-points, 5 steps): 11 s on 16 vCPUs (AMD EPYC).", "r²SCAN single point with band energies (14 atoms, 162 k-points, bands at 138 k-points): 20 s on 16 vCPUs (AMD EPYC).", "r²SCAN single point with density of states (14 atoms, 4×4×4 k-mesh, 8×8×8 k-mesh for the density of states): 13 s on 16 vCPUs (AMD EPYC).", "r²SCAN+SOC single point with density of states (14 atoms, 4×4×4 k-mesh, 8×8×8 k-mesh for the density of states): 40 s on 16 vCPUs (AMD EPYC).", "Together these used 33 vCPU-minutes."]}}